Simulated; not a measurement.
{"material": "amorphous Si₆₈P₂₀K₁₂ oxide", "nominal_atomic_percent": {"K": 4.11, "O": 65.75, "P": 6.85, "Si": 23.29}, "how_its_cells_were_made": "The learned potential PET-MAD-S 1.6 cooled 6 melts of about 100 atoms (starting temperature 3800 to 4500 K) at 83 to 98 K/ps, with its pressure corrected to DFT's, to 45% of their starting temperature, and then to 300 K in a few ps. VASP, in r²SCAN+rVV10 without spin, then relaxed each glass's atoms and volume at 0 K. Springs kept the hot anions from pairing. So fast a quench leaves more disorder than a real glass has, and the composition may really crystallise or unmix.", "cell": "Number 1 of 6. One cell's values scatter about the glass's.", "atoms_in_the_cell": {"K": 5, "O": 66, "P": 7, "Si": 23}, "structure": {"method": "A learned potential's quench, last relaxed in r²SCAN+rVV10 by our DFT code.", "cubic_cell_side_angstrom": 11.446, "positions_angstrom": {"K": [[2.51, 0.86, 7.41], [10.32, 9.09, 1.76], [7.55, 7.03, 3.34], [1.62, 10.85, 11.24], [0.06, 9.92, 7.56]], "O": [[5.38, 6.9, 6.67], [2.26, 6.62, 2.97], [6.11, 0.83, 3.58], [2.84, 4.1, 3.97], [0.91, 11.38, 5.6], [9.8, 0.85, 8.44], [10.2, 2.82, 10.0], [5.58, 3.15, 11.15], [7.79, 0.34, 10.2], [5.91, 9.78, 7.76], [4.23, 2.91, 8.93], [0.11, 3.91, 2.97], [9.16, 3.42, 3.91], [5.59, 4.44, 7.27], [4.43, 8.16, 9.18], [9.09, 7.03, 5.87], [6.56, 0.04, 1.07], [2.68, 4.34, 0.89], [11.25, 11.19, 3.24], [6.74, 5.3, 5.2], [3.24, 6.26, 5.33], [3.87, 8.52, 2.22], [7.41, 6.04, 7.57], [7.16, 8.07, 9.27], [11.32, 8.18, 5.66], [9.26, 8.93, 4.32], [4.68, 8.32, 4.6], [11.1, 4.27, 5.53], [4.77, 5.71, 3.23], [9.2, 8.7, 10.72], [0.28, 5.42, 0.79], [5.95, 9.89, 10.5], [11.2, 1.87, 4.61], [1.32, 8.94, 1.65], [1.74, 5.18, 10.08], [9.84, 11.35, 5.33], [9.41, 7.54, 8.46], [8.32, 11.03, 3.12], [2.56, 6.93, 0.46], [4.13, 10.55, 3.69], [5.44, 5.29, 0.83], [1.92, 7.43, 8.73], [10.27, 6.82, 3.66], [3.31, 8.5, 6.84], [5.16, 0.8, 10.32], [3.03, 2.05, 11.12], [7.49, 4.84, 10.79], [3.79, 1.65, 4.47], [4.87, 3.19, 2.56], [9.72, 5.02, 7.61], [0.79, 5.26, 7.63], [0.64, 1.12, 9.33], [7.32, 0.5, 7.6], [5.2, 0.1, 5.97], [7.17, 4.48, 2.53], [7.45, 10.28, 5.57], [3.3, 5.28, 8.01], [11.21, 2.77, 7.67], [8.73, 9.92, 8.55], [2.55, 2.06, 2.23], [2.48, 10.04, 8.86], [9.53, 3.92, 1.35], [5.15, 5.21, 9.82], [6.18, 9.25, 2.86], [7.9, 1.99, 2.07], [0.56, 2.81, 0.67]], "P": [[6.31, 5.64, 6.56], [11.29, 0.29, 4.62], [8.65, 8.56, 9.37], [10.18, 7.7, 4.85], [10.88, 1.94, 9.04], [4.77, 9.16, 3.28], [6.07, 4.66, 10.99]], "Si": [[8.98, 6.4, 7.35], [5.57, 4.63, 2.33], [10.75, 3.37, 4.25], [11.07, 4.29, 7.13], [4.08, 7.51, 5.87], [8.43, 0.12, 8.73], [4.54, 4.45, 8.51], [1.8, 5.55, 0.21], [5.8, 8.99, 9.17], [3.01, 8.63, 8.46], [7.23, 0.58, 2.45], [2.16, 2.8, 0.84], [1.9, 5.83, 8.62], [3.22, 5.67, 3.83], [4.82, 0.4, 4.42], [11.14, 4.02, 1.4], [2.37, 7.83, 1.84], [3.49, 2.76, 3.33], [6.39, 11.37, 10.92], [6.48, 10.88, 6.72], [8.44, 3.45, 2.45], [4.46, 2.23, 10.4], [8.73, 10.44, 4.58]]}}, "density": {"method": "The volume that VASP's r²SCAN+rVV10 gave after the learned potential's quench.", "known_error": "It was 4% from the measured density (root mean square) in 45 oxide glasses and dense films.", "g_per_cm3": 2.34}, "thermal_conductivity": {"method": "Calculated by the harmonic theory of Allen and Feldman, in r²SCAN+rVV10 without spin, by our plane-wave PAW DFT code. That relaxed the cell's atoms again at its volume, to 0.003 eV/Å, and found its force constants by perturbation theory, at 500 eV and Γ. They were interpolated to 4×4×4 wavevectors, with the long-ranged forces of the Born charges. A mode's diffusivity sums its couplings to the others by the heat flux, and we gave that sum's delta function a Gaussian's standard deviation of 1.4 meV, which is four spacings of the lower half of the modes. The modes have Bose–Einstein statistics, and the structure is frozen at every temperature. Anharmonicity, the long free paths of sound waves, any electrons' heat and a film's interfaces are left out.", "known_error": "It usually reads low, and it failed its check on films. For about 55 bulk oxide glasses at room temperature, it gave a median 0.8 of the measured value, and 0.65 to 1.1 for eight in ten. About a quarter of those were measured as diffusivities, which we multiplied by our own heat capacities. For 19 oxide and nitride films the median was 0.8 too, but that range was 0.5 to 1.6, and it predicted the changes between one laboratory's films no better than assuming none. In–Zn and In–Ga–Zn oxides read 0.45 to 0.75, and no oxide of Hf or Zr could be checked. Other temperatures are nearly unchecked, and the cold values can be much lower still, as Si₃N₄'s was at 100 K.", "at_300_k_w_per_m_k": 0.688, "along_x_y_and_z_at_300_k_w_per_m_k": [0.637, 0.704, 0.723], "by_temperature_w_per_m_k": {"100 K": 0.372, "150 K": 0.493, "200 K": 0.577, "250 K": 0.64, "300 K": 0.688, "400 K": 0.756, "500 K": 0.801, "600 K": 0.83}}, "dielectric_response": {"method": "Perturbation theory in r²SCAN+rVV10 by our DFT code, on a shifted 2×2×2 mesh, with the ions' part from the harmonic modes at Γ. One soft mode can dominate that part in a cell.", "known_error": "These weren't themselves checked against measurements. In 356 oxide cells both constants were a median 2% above those of a method in VASP, whose static constant erred by about 25% against measured oxides. That one was 1.6 to 1.8 times too high for five of nine films with much La or Zr, and only 0.4 to 0.6 of the four highest measured constants, those of Nb₂O₅, SrTa₂O₆, LaLuO₃ and a bismuth borate.", "electronic_dielectric_constant": 2.2, "static_dielectric_constant": 4.45, "mean_born_charges_e": {"K": 1.19, "O": -1.55, "P": 3.26, "Si": 3.21}}, "run_times": ["r²SCAN+rVV10 relaxation, perturbation theory with a field and Allen–Feldman sums in our DFT code (101 atoms): 445 s on 16 vCPUs (AMD EPYC)."]}